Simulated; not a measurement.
{"formula": "CaIrGe2", "space_group": "Cmcm", "property": "orbital make-up of the electronic states", "method": {"name": "r²SCAN, with Löwdin's projections of the states", "program": "our DFT code", "known_error": "In our tests on 61 crystals, our DFT code and VASP agreed within 0.05 eV on a centre and 1 point on a share nine times in ten, but another choice of orbitals often changes a share by 10 to 60% of itself, and typically moves a centre by 0.1 eV, or by 0.3 for an early metal's d and 0.7 for a metal's p."}, "notes": ["Our DFT code projects the states on free atoms' orbitals, made orthogonal by Löwdin's method, and our own script averages over energy, so counts and shares are approximate.", "A shell's centre is the mean energy of the middle 80% of its filled states, over all its element's atoms, and its marks are the means around their 10% and 90% points. Its count includes its share of the bonds, so a formally empty shell has one too.", "Energies are from the Fermi level, and states are counted down to −12 eV, or −17 for Ge 4s and Ge 4p. A shell may have gaps between its marks, so its centre is a mean and needn't be a level. Weight in a distant band can pull a mark far out, and the centre too.", "Densities of states are of both spins, and are converged to about 5%, except beside narrow peaks and in dips. Those at the Fermi level are averaged over about 0.1 eV, so beside a steep edge they take in its tail.", "The rest of the states lies in shells that aren't named, such as most elements' outer s, or in no orbital, as between the atoms. Most metals' empty p shells aren't projected on, so their neighbours' counts and shares take in part of that weight.", "The empty d shell of Ca is projected on for the shares, and not for the counts.", "The d shell of Ca is wide enough to take in part of the neighbours' states, so its weight at the Fermi level can be too high.", "These states are calculated without spin–orbit coupling, which would split Ir 5d."], "structure": {"cell": {"a": 4.397, "b": 17.584, "c": 4.138}, "sites": [["Ca", "4c", 0, 0.1073, 0.25], ["Ir", "4c", 0, 0.3221, 0.25], ["Ge", "4c", 0, 0.4588, 0.25], ["Ge", "4c", 0, 0.7537, 0.25]], "relaxed_in": "r²SCAN", "starting_structure": "a calculated one from the Open Quantum Materials Database"}, "values": {"filled_shells": {"Ir 5d": {"electrons_per_atom": 8.2, "centre_eV": -3.05, "lower_mark_eV": -5.4, "upper_mark_eV": -1.2}, "Ge 4s": {"electrons_per_atom": 1.5, "centre_eV": -9.14, "lower_mark_eV": -11.2, "upper_mark_eV": -3.8}, "Ge 4p": {"electrons_per_atom": 3.0, "centre_eV": -3.52, "lower_mark_eV": -7.3, "upper_mark_eV": -0.7}}, "states_at_the_fermi_level_per_eV_per_atom": 0.42, "mean_states_per_eV_per_atom_in_ranges_from_the_fermi_level": {"−1.5 to 0 eV": 0.46, "−0.3 to 0 eV": 0.43, "0 to 0.3 eV": 0.4, "0 to 1.5 eV": 0.37}, "shares_at_the_fermi_level_percent": {"Ge 4p": 42, "Ir 5d": 26, "Ca 3d": 18, "Ge 4s": 6, "the rest": 8}, "states_at_the_fermi_level_per_eV_per_atom_of_its_element": {"Ca 3d": 0.3, "Ir 5d": 0.44, "Ge 4s": 0.049, "Ge 4p": 0.35}}, "ground_state": {"method": "r²SCAN", "program": "our DFT code", "energy_above_hull_meV_per_atom": 23, "magnetic_order": "none"}, "notes_on_the_results": {"notes": ["Within 1.5 eV of the Fermi level the density of states, per eV and atom and averaged over about 0.1 eV, is highest (0.60) at the lower end of that range. Within 1.5 eV of the Fermi level it is lowest (0.25) at +1.45 eV."]}, "run_times": {"this_property": ["Our DFT code, r²SCAN single point with density of states, 2 runs (8 atoms, 576 k-points, 16×16×16 k-mesh for the density of states): 38 to 39 s each on 16 vCPUs (AMD EPYC).", "Of these, the runs added for the analysis of the shells (methods run: r²SCAN) used 10 vCPU-minutes.", "Of these, the runs added for the analysis of the Fermi level (methods run: r²SCAN) used 10 vCPU-minutes.", "A calculation may also rest on runs that weren't added for it."]}}